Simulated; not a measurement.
{"formula": "AuSn3Se4", "space_group": "I4/mmm", "property": "Mössbauer parameters", "of": {"nucleus": "119Sn"}, "method": {"name": "r²SCAN+rVV10", "program": "dft", "known_error": "In our tests its isomer shifts missed 27 measured ones by 0.12 mm/s on average, and its splittings were typically a quarter off, and too large for tin(II)."}, "notes": ["The parameters are for atoms at rest. Velocities are for the γ ray of 23.87 keV. The splitting has the sign of eQVzz, for the excited level's tabulated quadrupole moment Q of −132 mb (Stone, IAEA, INDC(NDS)-0833, 2021). A site's number counts its element's sites in the structure's order.", "The isomer shift is against CaSnO₃ or SnO₂, from the density at the nucleus by a straight line that is fitted to the measured shifts of 27 sites. How well it ranks similar crystals hasn't been tested.", "Spin–orbit coupling is left out, which can move the gradients at and beside Au and Sn. In our tests it moved some heavy elements' by next to nothing, and Bi's in Bi₂Se₃ by over half."], "values": {"sites": {"Sn1": {"isomer_shift_mm_per_s": 3.33, "quadrupole_splitting_mm_per_s": 0.08, "Vzz_1e21_V_per_m2": -1.02, "asymmetry": 0, "Vzz_axis": "along c (towards a neighbouring Se)"}, "Sn2": {"isomer_shift_mm_per_s": 3.42, "quadrupole_splitting_mm_per_s": 0.15, "Vzz_1e21_V_per_m2": -1.85, "asymmetry": 0, "Vzz_axis": "along c (towards a neighbouring Se)"}}, "mean_isomer_shift_mm_per_s": 3.39}, "structure": {"cell": {"a": 5.824, "c": 11.578}, "sites": [["Au", "2a", 0, 0, 0], ["Sn", "2b", 0, 0, 0.5], ["Sn", "4d", 0, 0.5, 0.25], ["Se", "4c", 0, 0.5, 0], ["Se", "4e", 0, 0, 0.2432]], "relaxed_in": "r²SCAN+rVV10", "starting_structure": "a calculated one from the Alexandria database"}, "ground_state": {"method": "r²SCAN+rVV10", "program": "dft", "energy_above_hull_meV_per_atom": 117, "magnetic_order": "none"}, "notes_on_the_results": {"notes": ["By Löwdin's projections, Sn1's valence shell holds 1.79 s and 1.84 p electrons, of which the p orbital along the axis of Vzz holds 0.62 electrons, and the two across it 0.61 each on average; Sn2's valence shell holds 1.80 s and 1.82 p electrons, of which the p orbital along the axis of Vzz holds 0.62 electrons, and the two across it 0.60 each on average. These counts move charge from anions to cations, so they compare only between sites with like neighbours, and to about 0.03 electron. In our tests an imbalance of under 0.2 electron followed the gradient poorly. In a few test crystals an s electron was worth about +3.6 mm/s of shift, and a p electron −0.4."]}, "run_times": {"this_property": ["r²SCAN+rVV10 single point with electric field gradients, 2 runs (8 atoms): 9 s (972 k-points) and 12 s (2,025 k-points) on 16 vCPUs.", "r²SCAN+rVV10 single point (8 atoms, 432 k-points): 45 s on 4 vCPUs (Intel Xeon).", "Together these used 8.6 vCPU-minutes."]}}